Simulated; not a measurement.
{"formula": "CrPd6Bi", "space_group": "P4/mmm", "property": "magnetocrystalline anisotropy and orbital moments", "method": {"name": "r²SCAN with spin–orbit coupling, in the projected form, by second variation, summed by tetrahedra", "program": "dft", "known_error": "On 20 ferromagnetic metals in our tests, given their measured structures and orders, it had the measured easy direction for 16 and the anisotropy constant within a factor of two for 10, but another order can reverse its sign. r²SCAN has no unique form for spins that can tilt. On 60 random magnets with small cells, in the DFT code but with smearing, older PAW data and coarser k-meshes, the spin–orbit part in its multicollinear form, which we trust less, differed from the projected form's by a median of 21%, and had the other sign for 6. In the projected form, second variation came within 10% of self-consistent runs for 56 of the 58 of those that had both."}, "notes": ["In the calculated order, spins are opposed in all of the Cr–Cr pairs at 4.01 Å and in none at 5.67 Å. The real crystal's pattern can be another.", "With so heavy an element, second variation can be a third off a self-consistent result.", "The anisotropy is for 0 K, and includes the dipolar energy. We haven't tested the orbital moments against measurements.", "The remaining notes are on the crystal's structure and ground state.", "r²SCAN puts the magnetic metals Cr, Fe and Co too low in energy beside many of their compounds, so one that has been made can seem unstable, most of all where that element is among its competing phases.", "r²SCAN can give a metal moments that are too large, or that the real one lacks, and can choose the wrong order."], "structure": {"cell": {"a": 4.011, "c": 7.94}, "sites": [["Cr", "1a", 0, 0, 0], ["Pd", "1c", 0.5, 0.5, 0], ["Pd", "1d", 0.5, 0.5, 0.5], ["Pd", "4i", 0, 0.5, 0.2377], ["Bi", "1b", 0, 0, 0.5]], "relaxed_in": "r²SCAN", "starting_structure": "a calculated one from the Alexandria database"}, "values": {"anisotropy_constant_MJ_per_m3": 0.5, "anisotropy_energy_meV_per_magnetic_atom": 0.4, "easy_axis": "c", "direction_is_clear_of_the_k_point_error": true, "orbital_moments_μB": {"spins along c": {"Cr": 0.038, "Bi": 0.004}, "spins along [110]": {"Cr": 0.033, "Bi": 0.004}}}, "ground_state": {"method": "r²SCAN", "program": "dft", "energy_above_hull_meV_per_atom": 13, "magnetic_order": "antiferromagnetic"}, "notes_on_the_results": {"notes": ["Spin–orbit coupling is added to the collinear state by second variation. In r²SCAN the spin moments within atomic spheres are Cr ±3.46 μB.", "The easy axis is c. Spins at right angles to it, along [110], cost 0.398 meV per magnetic atom more, so K = 0.50 MJ/m³, to within about 0.07 from the k-points and how they are summed.", "In meV per magnetic atom, the energy along [110] less that along c is made of +0.49 from spin–orbit coupling in second variation with smearing, −0.12 from removing the smearing and +0.02 from the dipolar fields between the atoms (without a sample's shape). Half the change in each element's spin–orbit energy is Cr −0.01, Pd +0.19, Bi +0.13. That splits what two elements cause together equally between them, and would add up to the first part if second order were exact. Here the shares add up to +0.31, which is far from it, so they are at best a rough guide to which element causes the anisotropy.", "Orbital moments are means over a site's atoms, projected on orthogonalised (Löwdin) atomic orbitals, in second variation, and positive where parallel to the atom's spin.", "The dipolar part is summed over the spin density of the run without spin–orbit coupling. It leaves out each atom's field on itself, taking an atom to be all the points that lie nearest to it.", "In its projected form, r²SCAN sees the spin density only along the direction that is being tested, so a tilt of the spins away from that direction has no exchange field.", "The finest k-mesh has 6,615 points. The directions' energies are summed on it by tetrahedra, which have no smearing but converge more slowly with the k-mesh. The density, the spin and orbital moments and the elements' shares have a Gaussian smearing of 0.1 eV. The PAW data and the cutoff, of 528 eV, are the defaults of the DFT code."]}, "run_times": {"this_property": ["r²SCAN single point (16 atoms, 245 k-points, spin-polarised): 16 s on 8 vCPUs (Intel Xeon).", "NumPy and SciPy, dipolar sum over the spin density: 5 s on 8 vCPUs (Intel Xeon).", "r²SCAN single point with force-theorem magnetic anisotropy, continued from the converged state, 2 runs (16 atoms, 245 k-points, spin-polarised): 4.8 min (1,960-point k-mesh for the non-self-consistent bands) and 16 min (6,615-point k-mesh for the non-self-consistent bands) on 8 vCPUs (Intel Xeon).", "Together these used 2.9 vCPU-hours."]}}